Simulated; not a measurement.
{"formula": "AuSn2P", "space_group": "R3m", "property": "Bader charges", "method": {"name": "r²SCAN, with Bader's analysis of the density", "program": "our DFT code", "known_error": "In our tests on over 100 crystals, our DFT code's and VASP's mean charges of an element differed by 0.01 e in the median, and by about 0.3 e at most, in perchlorates, where our DFT code's match a calculation with all the electrons."}, "notes": ["Sites are numbered by element in the order of the structure's list, and are given only where an element's atoms differ by 0.05 e or more.", "A Bader charge is not an oxidation state: in a salt it's usually smaller, and in an alloy it also counts how the atoms share the space.", "Our own script averages the atoms' charges, and gives any maximum of the density on a bond between two like atoms of a non-metal or metalloid to those atoms.", "Electrons between the atoms, as in an electride, count as an atom's unless the density has a maximum there.", "The values leave out spin–orbit coupling."], "caution": "The crystal's structure or ground state is in some doubt; see the notes after the results.", "structure": {"cell": {"a": 3.794, "c": 21.604}, "sites": [["Au", "3a", 0, 0, 0], ["Sn", "3a", 0, 0, 0.2415], ["Sn", "3a", 0, 0, 0.4183], ["P", "3a", 0, 0, 0.8302]], "relaxed_in": "r²SCAN", "starting_structure": "a calculated one from the Alexandria database"}, "values": {"mean_charges_e": {"Au": -0.69, "Sn": 0.81, "P": -0.93}, "charges_of_unlike_sites_e": {"Sn1": 0.76, "Sn2": 0.85}, "mean_basin_volumes_Å3": {"Au": 25.9, "Sn": 20.6, "P": 22.7}}, "ground_state": {"method": "r²SCAN", "program": "our DFT code", "energy_above_hull_meV_per_atom": 122, "magnetic_order": "none"}, "notes_on_the_results": {"notes": ["The remaining notes are on the crystal's structure and ground state.", "Another structure of this formula, one from Alexandria in space group R-3m, lies 85 meV per atom below the crystal."]}, "run_times": {"this_property": ["Our DFT code, r²SCAN single point with Bader charges (4 atoms, 2,916 k-points): 53 s on 4 vCPUs (Intel Xeon)."]}}